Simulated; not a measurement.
{"material": "Hg₀.₃₁₂₅Mg₀.₆₈₇₅S/In₀.₆₂₅Al₀.₃₇₅P on Hg₀.₃₁₂₅Mg₀.₆₈₇₅S(110)", "family": "junctions between semiconductors of different families", "design": {"substrate": "Hg0.3125Mg0.6875S", "face": "110", "first": "Hg0.3125Mg0.6875S", "second": "In0.625Al0.375P"}, "junction": "Hg₀.₃₁₂₅Mg₀.₆₈₇₅S/In₀.₆₂₅Al₀.₃₇₅P on Hg₀.₃₁₂₅Mg₀.₆₈₇₅S(110)", "substrate": "Hg0.3125Mg0.6875S", "face": "110", "method": "VASP. Each layer is strained to the substrate's lattice and relaxed in r²SCAN+rVV10. Its band edges are HSE06's, plus the shift that spin–orbit coupling gives the valence edge in r²SCAN. A superlattice of the two, relaxed in r²SCAN, lines them up. An alloy's conduction edge is the centre of its lowest unfolded valley. Its valence edge comes from the centre of its cell's three top levels, split again by the standard three-band formula, with its parents' calculated splitting under this strain and the cell's own strength of spin–orbit coupling.", "check_against_measurements": {"summary": "Against 14 measured junctions between families, the barrier for holes missed by 0.38 eV on average and by up to 0.75. Ten have germanium or its tin alloy as one side, six of them from one laboratory, and all ten steps came out too large in size. Only two join a III–V to a II–VI, and both came out about 0.2 eV too small. The other two, with silicon and copper chloride, came out 0.6 eV too small, and silicon-rich layers were left out of these rules after that was seen. Ten were measured on (001), where the offset depends on the interface's make-up, and all were calculated on (110). Barriers for electrons missed by 0.34 on average, their changes were no better than predicting none, and the gaps weren't scored.", "properties": {"barrier for holes": {"bar": "missed, with values 0.38 eV off on average against a bar of 0.34, though its error in a change is 0.17 where predicting no change has 0.49", "least_change_taken_as_resolved": "0.65 eV"}}, "failed": {"barrier for electrons": "an error in a change of 0.34 eV, against a bar of 0.17 and 0.33 for predicting no change"}}, "limits": "The atoms are at rest and the interfaces abrupt. Each layer is taken as coherent and uniform, whether or not it could be grown so. This method's gaps are mostly too small, by up to about 0.3 eV in cubic III–V compounds, 0.5 in cubic II–VI ones and 0.9 in ZnO, so it can close a narrow gap that is really open. Real interfaces between families mix and dope each other, which is left out. Against the centre of the top levels in cells of 256 atoms, in r²SCAN without spin–orbit coupling, an alloy's valence edge was mostly within 0.04 eV, but up to 0.12 too low in alloys of very unlike anions, whose highest, partly localised level lay up to 0.18 above it. The small cell also mixes the valleys, so the conduction edge can lie 0.3 eV above the cell's lowest level, and is then uncertain by about 0.1.", "definition": "A barrier is the step in energy that a carrier meets in passing from the first layer into the second, as the mean of the superlattice's two interfaces. For electrons it is the second layer's conduction edge less the first's, and for holes the first layer's valence edge less the second's.", "barriers_eV": {"HSE06": {"electrons": 0.676, "holes": -1.028}, "HSE06 with spin–orbit coupling": {"electrons": 0.676, "holes": -1.033}}, "alignment_as_calculated": "of type II, with electrons in the first layer and holes in the second, whose edges lie 1.58 eV apart", "first_layer": {"material": "Hg0.3125Mg0.6875S", "cell": "one special quasirandom structure of 32 atoms", "unstrained_a_by_Vegards_law_A": 5.729, "mean_strain_in_plane_percent": 0.0, "strain_along_growth_axis_percent": -0.13, "mean_tensile_stress_in_plane_GPa": 0.0, "mean_bond_lengths_A": {"Hg–S": 2.556, "Mg–S": 2.447}, "band_gap_eV": {"HSE06": 2.634, "HSE06 with spin–orbit coupling": 2.613}, "HSE06_valleys_above_conduction_edge_eV": {"Γ": [0.0], "L": [1.87, 1.47, 1.36, 1.38], "X": [1.73, 1.72, 1.75], "Δ": [1.87, 1.86, 1.85]}, "splitting_of_top_two_valence_bands_from_its_parents_under_this_strain_eV": 0.0, "small_cells_own_highest_level_above_the_valence_edge_eV": 0.063, "structure_before_relaxing": {"cell_A": [[8.102, 0.0, 0.0], [0.0, 11.458, 0.0], [0.0, 0.0, 8.102]], "symbols": ["Hg", "S", "Mg", "S", "Hg", "S", "Hg", "S", "Mg", "S", "Hg", "S", "Mg", "S", "Mg", "S", "Hg", "S", "Mg", "S", "Mg", "S", "Mg", "S", "Mg", "S", "Mg", "S", "Mg", "S", "Mg", "S"], "positions_A": [[0.0, 0.0, 1.013], [0.0, 1.432, 3.038], [2.026, 2.864, 3.038], [2.026, 4.297, 1.013], [0.0, 0.0, 5.064], [0.0, 1.432, 7.089], [2.026, 2.864, 7.089], [2.026, 4.297, 5.064], [0.0, 5.729, 1.013], [0.0, 7.161, 3.038], [2.026, 8.594, 3.038], [2.026, 10.026, 1.013], [0.0, 5.729, 5.064], [0.0, 7.161, 7.089], [2.026, 8.594, 7.089], [2.026, 10.026, 5.064], [4.051, 0.0, 1.013], [4.051, 1.432, 3.038], [6.077, 2.864, 3.038], [6.077, 4.297, 1.013], [4.051, 0.0, 5.064], [4.051, 1.432, 7.089], [6.077, 2.864, 7.089], [6.077, 4.297, 5.064], [4.051, 5.729, 1.013], [4.051, 7.161, 3.038], [6.077, 8.594, 3.038], [6.077, 10.026, 1.013], [4.051, 5.729, 5.064], [4.051, 7.161, 7.089], [6.077, 8.594, 7.089], [6.077, 10.026, 5.064]]}, "structure_after_relaxing": {"cell_A": [[8.102, 0.0, 0.0], [0.0, 11.458, 0.0], [0.0, 0.0, 8.092]], "symbols": ["Hg", "S", "Mg", "S", "Hg", "S", "Hg", "S", "Mg", "S", "Hg", "S", "Mg", "S", "Mg", "S", "Hg", "S", "Mg", "S", "Mg", "S", "Mg", "S", "Mg", "S", "Mg", "S", "Mg", "S", "Mg", "S"], "positions_A": [[-0.028, -0.014, 1.034], [-0.013, 1.562, 3.04], [2.03, 2.888, 3.025], [2.029, 4.381, 1.085], [-0.048, -0.025, 5.052], [-0.059, 1.518, 7.087], [2.062, 2.933, 7.064], [2.028, 4.39, 4.959], [-0.009, 5.731, 0.99], [-0.082, 7.075, 3.042], [2.04, 8.5, 3.054], [2.034, 9.955, 0.951], [-0.009, 5.725, 5.08], [-0.0, 7.15, 7.073], [2.026, 8.537, 7.055], [2.082, 10.023, 5.119], [4.077, 0.03, 1.03], [4.061, 1.519, 3.108], [6.071, 2.94, 3.044], [6.072, 4.322, 1.01], [4.052, 0.004, 5.032], [4.143, 1.453, 7.0], [6.074, 2.939, 7.089], [6.078, 4.324, 5.075], [4.06, 5.73, 0.988], [4.149, 7.059, 3.038], [6.077, 8.543, 3.057], [6.07, 9.87, 1.016], [4.063, 5.725, 5.081], [4.046, 7.141, 7.076], [6.073, 8.54, 7.056], [5.976, 9.945, 5.052]]}}, "second_layer": {"material": "In0.625Al0.375P", "cell": "one special quasirandom structure of 32 atoms", "unstrained_a_by_Vegards_law_A": 5.727, "mean_strain_in_plane_percent": 0.03, "strain_along_growth_axis_percent": -0.2, "mean_tensile_stress_in_plane_GPa": 0.3, "mean_bond_lengths_A": {"Al–P": 2.389, "In–P": 2.537}, "band_gap_eV": {"HSE06": 2.282, "HSE06 with spin–orbit coupling": 2.256}, "HSE06_valleys_above_conduction_edge_eV": {"Γ": [0.0], "X": [0.04, 0.04, 0.01], "Δ": [0.15, 0.15, 0.07], "L": [0.35, 0.34, 0.35, 0.35]}, "splitting_of_top_two_valence_bands_from_its_parents_under_this_strain_eV": 0.003, "small_cells_own_highest_level_above_the_valence_edge_eV": 0.04, "structure_before_relaxing": {"cell_A": [[8.102, 0.0, 0.0], [0.0, 11.458, 0.0], [0.0, 0.0, 8.098]], "symbols": ["In", "P", "In", "P", "In", "P", "In", "P", "In", "P", "In", "P", "Al", "P", "Al", "P", "In", "P", "In", "P", "Al", "P", "In", "P", "Al", "P", "In", "P", "Al", "P", "Al", "P"], "positions_A": [[0.0, 0.0, 1.012], [0.0, 1.432, 3.037], [2.026, 2.864, 3.037], [2.026, 4.297, 1.012], [0.0, 0.0, 5.061], [0.0, 1.432, 7.085], [2.026, 2.864, 7.085], [2.026, 4.297, 5.061], [0.0, 5.729, 1.012], [0.0, 7.161, 3.037], [2.026, 8.594, 3.037], [2.026, 10.026, 1.012], [0.0, 5.729, 5.061], [0.0, 7.161, 7.085], [2.026, 8.594, 7.085], [2.026, 10.026, 5.061], [4.051, 0.0, 1.012], [4.051, 1.432, 3.037], [6.077, 2.864, 3.037], [6.077, 4.297, 1.012], [4.051, 0.0, 5.061], [4.051, 1.432, 7.085], [6.077, 2.864, 7.085], [6.077, 4.297, 5.061], [4.051, 5.729, 1.012], [4.051, 7.161, 3.037], [6.077, 8.594, 3.037], [6.077, 10.026, 1.012], [4.051, 5.729, 5.061], [4.051, 7.161, 7.085], [6.077, 8.594, 7.085], [6.077, 10.026, 5.061]]}, "structure_after_relaxing": {"cell_A": [[8.102, 0.0, 0.0], [0.0, 11.458, 0.0], [0.0, 0.0, 8.083]], "symbols": ["In", "P", "In", "P", "In", "P", "In", "P", "In", "P", "In", "P", "Al", "P", "Al", "P", "In", "P", "In", "P", "Al", "P", "In", "P", "Al", "P", "In", "P", "Al", "P", "Al", "P"], "positions_A": [[-0.0, -0.058, 0.98], [-0.0, 1.432, 3.031], [2.062, 2.913, 3.07], [2.137, 4.392, 1.003], [0.0, -0.056, 5.084], [0.0, 1.485, 7.074], [2.063, 2.923, 7.038], [2.026, 4.506, 5.064], [0.0, 5.784, 0.967], [0.0, 7.1, 3.136], [2.063, 8.542, 3.067], [2.025, 9.88, 0.911], [-0.0, 5.79, 5.084], [-0.0, 7.273, 6.955], [2.058, 8.542, 7.039], [2.136, 9.997, 5.156], [4.051, -0.059, 0.98], [4.051, 1.316, 3.141], [6.04, 2.913, 3.07], [5.965, 4.392, 1.003], [4.051, -0.056, 5.084], [4.051, 1.368, 6.961], [6.039, 2.923, 7.038], [6.076, 4.506, 5.064], [4.051, 5.774, 0.976], [4.051, 6.985, 3.029], [6.039, 8.542, 3.067], [6.077, 9.88, 0.911], [4.051, 5.782, 5.081], [4.051, 7.16, 7.068], [6.045, 8.542, 7.039], [5.966, 9.997, 5.156]]}}, "superlattice_before_relaxing": {"cell_A": [[8.102, 0.0, 0.0], [0.0, 11.458, 0.0], [0.0, 0.0, 32.349]], "symbols": ["Hg", "S", "Mg", "S", "Hg", "S", "Hg", "S", "Mg", "S", "Hg", "S", "Mg", "S", "Mg", "S", "Hg", "S", "Mg", "S", "Mg", "S", "Mg", "S", "Mg", "S", "Mg", "S", "Mg", "S", "Mg", "S", "Hg", "S", "Mg", "S", "Hg", "S", "Hg", "S", "Mg", "S", "Hg", "S", "Mg", "S", "Mg", "S", "Hg", "S", "Mg", "S", "Mg", "S", "Mg", "S", "Mg", "S", "Mg", "S", "Mg", "S", "Mg", "S", "In", "P", "In", "P", "In", "P", "In", "P", "In", "P", "In", "P", "Al", "P", "Al", "P", "In", "P", "In", "P", "Al", "P", "In", "P", "Al", "P", "In", "P", "Al", "P", "Al", "P", "In", "P", "In", "P", "In", "P", "In", "P", "In", "P", "In", "P", "Al", "P", "Al", "P", "In", "P", "In", "P", "Al", "P", "In", "P", "Al", "P", "In", "P", "Al", "P", "Al", "P"], "positions_A": [[8.074, 11.444, 1.034], [8.089, 1.562, 3.04], [2.03, 2.888, 3.025], [2.029, 4.381, 1.085], [8.054, 11.433, 5.052], [8.043, 1.518, 7.087], [2.062, 2.933, 7.064], [2.028, 4.39, 4.959], [8.093, 5.731, 0.99], [8.02, 7.075, 3.042], [2.04, 8.5, 3.054], [2.034, 9.955, 0.951], [8.093, 5.725, 5.08], [8.102, 7.15, 7.073], [2.026, 8.537, 7.055], [2.082, 10.023, 5.119], [4.077, 0.03, 1.03], [4.061, 1.519, 3.108], [6.071, 2.94, 3.044], [6.072, 4.322, 1.01], [4.052, 0.004, 5.032], [4.143, 1.453, 7.0], [6.074, 2.939, 7.089], [6.078, 4.324, 5.075], [4.06, 5.73, 0.988], [4.149, 7.059, 3.038], [6.077, 8.543, 3.057], [6.07, 9.87, 1.016], [4.063, 5.725, 5.081], [4.046, 7.141, 7.076], [6.073, 8.54, 7.056], [5.976, 9.945, 5.052], [8.074, 11.444, 9.125], [8.089, 1.562, 11.132], [2.03, 2.888, 11.116], [2.029, 4.381, 9.177], [8.054, 11.433, 13.144], [8.043, 1.518, 15.179], [2.062, 2.933, 15.156], [2.028, 4.39, 13.051], [8.093, 5.731, 9.082], [8.02, 7.075, 11.134], [2.04, 8.5, 11.146], [2.034, 9.955, 9.043], [8.093, 5.725, 13.172], [8.102, 7.15, 15.164], [2.026, 8.537, 15.147], [2.082, 10.023, 13.211], [4.077, 0.03, 9.121], [4.061, 1.519, 11.2], [6.071, 2.94, 11.136], [6.072, 4.322, 9.101], [4.052, 0.004, 13.123], [4.143, 1.453, 15.092], [6.074, 2.939, 15.181], [6.078, 4.324, 13.167], [4.06, 5.73, 9.08], [4.149, 7.059, 11.13], [6.077, 8.543, 11.149], [6.07, 9.87, 9.108], [4.063, 5.725, 13.172], [4.046, 7.141, 15.168], [6.073, 8.54, 15.148], [5.976, 9.945, 13.144], [0.0, 11.4, 17.163], [0.0, 1.432, 19.215], [2.062, 2.913, 19.254], [2.137, 4.392, 17.186], [0.0, 11.402, 21.267], [0.0, 1.485, 23.257], [2.063, 2.923, 23.221], [2.026, 4.506, 21.247], [0.0, 5.784, 17.15], [0.0, 7.1, 19.319], [2.063, 8.542, 19.251], [2.025, 9.88, 17.095], [0.0, 5.79, 21.268], [0.0, 7.273, 23.139], [2.058, 8.542, 23.222], [2.136, 9.997, 21.339], [4.051, 11.399, 17.163], [4.051, 1.316, 19.324], [6.04, 2.913, 19.254], [5.965, 4.392, 17.186], [4.051, 11.402, 21.267], [4.051, 1.368, 23.144], [6.039, 2.923, 23.221], [6.076, 4.506, 21.247], [4.051, 5.774, 17.16], [4.051, 6.985, 19.212], [6.039, 8.542, 19.251], [6.077, 9.88, 17.095], [4.051, 5.782, 21.264], [4.051, 7.16, 23.251], [6.045, 8.542, 23.222], [5.966, 9.997, 21.339], [0.0, 11.4, 25.246], [0.0, 1.432, 27.298], [2.062, 2.913, 27.337], [2.137, 4.392, 25.269], [0.0, 11.402, 29.35], [0.0, 1.485, 31.34], [2.063, 2.923, 31.304], [2.026, 4.506, 29.33], [0.0, 5.784, 25.234], [0.0, 7.1, 27.403], [2.063, 8.542, 27.334], [2.025, 9.88, 25.178], [0.0, 5.79, 29.351], [0.0, 7.273, 31.222], [2.058, 8.542, 31.305], [2.136, 9.997, 29.422], [4.051, 11.399, 25.246], [4.051, 1.316, 27.407], [6.04, 2.913, 27.337], [5.965, 4.392, 25.269], [4.051, 11.402, 29.35], [4.051, 1.368, 31.227], [6.039, 2.923, 31.304], [6.076, 4.506, 29.33], [4.051, 5.774, 25.243], [4.051, 6.985, 27.295], [6.039, 8.542, 27.334], [6.077, 9.88, 25.178], [4.051, 5.782, 29.347], [4.051, 7.16, 31.334], [6.045, 8.542, 31.305], [5.966, 9.997, 29.422]]}, "superlattice_after_relaxing": {"cell_A": [[8.102, 0.0, 0.0], [0.0, 11.458, 0.0], [0.0, 0.0, 32.349]], "symbols": ["Hg", "S", "Mg", "S", "Hg", "S", "Hg", "S", "Mg", "S", "Hg", "S", "Mg", "S", "Mg", "S", "Hg", "S", "Mg", "S", "Mg", "S", "Mg", "S", "Mg", "S", "Mg", "S", "Mg", "S", "Mg", "S", "Hg", "S", "Mg", "S", "Hg", "S", "Hg", "S", "Mg", "S", "Hg", "S", "Mg", "S", "Mg", "S", "Hg", "S", "Mg", "S", "Mg", "S", "Mg", "S", "Mg", "S", "Mg", "S", "Mg", "S", "Mg", "S", "In", "P", "In", "P", "In", "P", "In", "P", "In", "P", "In", "P", "Al", "P", "Al", "P", "In", "P", "In", "P", "Al", "P", "In", "P", "Al", "P", "In", "P", "Al", "P", "Al", "P", "In", "P", "In", "P", "In", "P", "In", "P", "In", "P", "In", "P", "Al", "P", "Al", "P", "In", "P", "In", "P", "Al", "P", "In", "P", "Al", "P", "In", "P", "Al", "P", "Al", "P"], "positions_A": [[8.081, 11.453, 0.822], [8.097, 1.428, 3.014], [2.038, 2.764, 3.029], [2.036, 4.328, 1.099], [8.064, 11.328, 5.032], [8.039, 1.409, 7.077], [2.054, 2.837, 7.044], [2.03, 4.293, 4.934], [8.096, 5.745, 0.975], [8.007, 6.995, 3.065], [2.039, 8.389, 3.043], [2.036, 9.823, 0.902], [8.076, 5.602, 5.064], [8.093, 7.022, 7.058], [2.024, 8.399, 7.038], [2.086, 9.9, 5.111], [4.066, 0.057, 0.82], [4.05, 1.366, 3.084], [6.059, 2.773, 3.057], [6.067, 4.306, 1.1], [4.052, -0.117, 5.02], [4.13, 1.337, 6.981], [6.061, 2.813, 7.067], [6.074, 4.194, 5.057], [4.059, 5.744, 0.971], [4.161, 6.979, 3.06], [6.077, 8.467, 3.018], [6.064, 9.777, 0.948], [4.079, 5.608, 5.072], [4.05, 7.011, 7.079], [6.067, 8.419, 7.028], [5.98, 9.835, 5.027], [8.081, 11.336, 9.118], [8.095, 1.443, 11.133], [2.037, 2.78, 11.102], [2.031, 4.276, 9.166], [8.074, 11.313, 13.161], [8.08, 1.451, 15.167], [2.089, 3.007, 15.307], [2.032, 4.27, 13.024], [8.078, 5.608, 9.069], [8.006, 6.962, 11.106], [2.041, 8.363, 11.104], [2.031, 9.828, 9.013], [8.092, 5.582, 13.115], [8.094, 7.087, 15.077], [2.026, 8.464, 15.146], [2.097, 9.887, 13.172], [4.07, -0.088, 9.101], [4.054, 1.393, 11.188], [6.062, 2.799, 11.092], [6.068, 4.193, 9.077], [4.046, -0.109, 13.118], [4.104, 1.333, 15.093], [6.05, 2.806, 15.103], [6.077, 4.197, 13.105], [4.073, 5.618, 9.099], [4.163, 6.941, 11.156], [6.077, 8.444, 11.101], [6.07, 9.759, 9.066], [4.067, 5.578, 13.181], [4.053, 7.014, 15.247], [6.068, 8.484, 15.118], [5.973, 9.84, 13.09], [-0.0, 11.465, 17.248], [-0.008, 1.565, 19.234], [2.064, 3.011, 19.315], [2.136, 4.48, 17.248], [0.001, 11.504, 21.271], [0.002, 1.595, 23.258], [2.062, 3.036, 23.251], [2.026, 4.629, 21.284], [-0.061, 5.741, 17.273], [-0.004, 7.215, 19.329], [2.069, 8.663, 19.249], [2.026, 10.001, 17.115], [-0.001, 5.912, 21.287], [0.0, 7.386, 23.163], [2.057, 8.653, 23.249], [2.137, 10.096, 21.361], [4.06, 11.451, 17.264], [4.058, 1.439, 19.364], [6.033, 3.046, 19.255], [5.946, 4.357, 17.087], [4.05, 11.506, 21.294], [4.05, 1.48, 23.163], [6.041, 3.033, 23.231], [6.077, 4.625, 21.261], [4.093, 5.784, 17.228], [4.059, 7.09, 19.216], [6.037, 8.673, 19.266], [6.084, 9.987, 17.117], [4.054, 5.902, 21.277], [4.052, 7.276, 23.263], [6.046, 8.654, 23.255], [5.966, 10.104, 21.373], [0.0, 11.51, 25.246], [0.001, 1.553, 27.29], [2.065, 3.026, 27.363], [2.139, 4.506, 25.298], [0.002, 11.499, 29.318], [0.002, 1.579, 31.314], [2.043, 3.013, 31.285], [2.026, 4.633, 29.358], [-0.0, 5.895, 25.256], [0.001, 7.209, 27.425], [2.064, 8.654, 27.367], [2.026, 9.99, 25.205], [0.001, 5.933, 29.395], [0.001, 7.314, 31.307], [2.045, 8.586, 31.311], [2.131, 10.106, 29.465], [4.052, 11.508, 25.259], [4.053, 1.424, 27.419], [6.039, 3.029, 27.356], [5.965, 4.502, 25.284], [4.052, 11.499, 29.35], [4.053, 1.505, 31.2], [6.063, 3.01, 31.276], [6.077, 4.635, 29.353], [4.053, 5.889, 25.245], [4.053, 7.098, 27.287], [6.041, 8.655, 27.377], [6.078, 9.989, 25.213], [4.052, 5.923, 29.346], [4.052, 7.275, 31.285], [6.059, 8.585, 31.32], [5.974, 10.108, 29.476]]}, "run_times": ["r²SCAN+rVV10 relaxation of a strained layer in VASP, 2 runs (32 atoms): 892 to 2,259 s each on 16 vCPUs (AMD EPYC).", "r²SCAN and HSE06 levels of a strained layer in VASP, 2 runs (32 atoms): 913 to 1,558 s each on 16 vCPUs (AMD EPYC).", "r²SCAN levels of a strained layer, without and with spin–orbit coupling, in VASP, 2 runs (32 atoms): 455 to 606 s each on 16 vCPUs (AMD EPYC, Intel Xeon).", "r²SCAN relaxation of the superlattice in VASP (128 atoms): 5,283 s on 60 vCPUs (AMD EPYC)."]}